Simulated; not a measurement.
{"formula": "AgAu6Zn2", "space_group": "P-62m", "property": "optical response and colour of a metal", "method": {"name": "r²SCAN", "program": "dft", "known_error": "In our tests on 21 metals, its reflectance near 633 nm missed the measured one by 4 percentage points in the median, but by 19 to 28 in copper, TiN and AuAl₂, and in an earlier test by 38 in VN."}, "notes": ["The spectrum is that of independent particles, without local fields or spin–orbit coupling. The free electrons' damping isn't calculated, but taken as 0.1 eV. The transitions between bands are smeared by 0.1 eV, and their lifetimes, which would smooth peaks and dips, are left out.", "A reflectance is a flat surface's at normal incidence, and the colour is that of its mirror reflection in daylight. They and ε are means over polarisations. The film is free-standing and has that mean ε, and the sunlight is AM1.5G. The sphere is far smaller than the wavelength, and a value for a range is a mean over photon energy.", "r²SCAN puts the filled d bands of Au too high, so any transitions from them begin too low, in a true metal by some tenths of an eV.", "The lowest plasmon is taken as the first energy at which ε₁ rises through zero with an ε₂ under 2, or under 5 if that zero is sharp."], "structure": {"cell": {"a": 7.721, "c": 2.92}, "sites": [["Ag", "1a", 0, 0, 0], ["Au", "3f", 0.3663, 0, 0], ["Au", "3g", 0.6866, 0, 0.5], ["Zn", "2d", "1/3", "2/3", 0.5]], "relaxed_in": "r²SCAN", "starting_structure": "a calculated one from the Alexandria database"}, "values": {"unscreened_plasma_energy_of_free_electrons_eV": 6.92, "least_unscreened_plasma_energy_over_polarisations_eV": 6.79, "polarisation_of_plasmon_and_onset": "none, as they are those of the mean ε", "lowest_plasmon_eV": null, "interband_onset_eV": null, "reflectance_percent": {"450 nm": 57, "550 nm": 71, "633 nm": 75, "650 nm": 77}, "permittivity_at_633_nm": {"ε1": -13, "ε2": 8.7}, "interband_ε2": {"0.5 eV": 151, "0.75 eV": 80, "1 eV": 25, "1.25 eV": 13, "1.5 eV": 10, "2 eV": 8.3, "3 eV": 7.2, "5 eV": 4.2}, "plasmonic_quality_−ε1/ε2_at_633_nm": 1.5, "colour_CIELAB": {"L*": 87, "a*": -2, "b*": 12, "C*": 12}, "sunlight_absorbed_by_an_opaque_piece_percent": 21, "daylight_through_a_10_nm_film_percent": 38, "width_of_hyperbolic_range_eV": 0.0, "absorption_of_a_small_sphere_in_water_um2_per_um3": {"400 to 700 nm": 27, "700 to 1350 nm": 1.9}, "mean_interband_ε2_from_800_to_2500_nm": 49}, "ground_state": {"method": "r²SCAN", "program": "dft", "energy_above_hull_meV_per_atom": 42, "magnetic_order": "none"}, "notes_on_the_results": {"notes": ["The free electrons' plasma energy is 6.92 eV (6.8 across c and 7.2 along c). The mean ε₁ first rises through zero at 5.48 eV, but with an ε₂ of 4.0 that is too damped to count as a plasmon. With such a loss a zero counts only if its width is under a fifth of its energy, and this one's width is more than that energy. The mean ε has no plasmon up to 23 eV.", "The mean ε₂ of the transitions between bands is already over 1 at 0.3 eV, the lowest energy that is looked at, so no onset is given.", "At 633 nm, by axis, ε is −16 + 7.8i across c and −7.4 + 11i along c. Depending on the polarisation, it reflects 82% across c and 62% along c, a contrast of 20 points.", "The absorption of a small sphere of it in water has no strong, clear peak between 0.5 and 5 eV, but rises to 84 μm² per μm³ by 5 eV. The sphere's plasmon needs ε₁ near −3.5 and a small ε₂.", "From 7.62 eV to 7.78 eV, ε₁ is negative for one polarisation and positive for another, and that is the widest of several such stretches. But to count as hyperbolic it has to be larger in size than ε₂ in both, and no such range is 0.05 eV wide. Within that stretch it comes nearest at 7.72 eV, where ε is 0.52 + 4.1i across c and −0.02 + 4.0i along c."]}, "run_times": {"this_property": ["r²SCAN single point with independent-particle optics (9 atoms, 540 k-points, 127 bands, k·p interpolation between the k-points): 4.7 min on 4 vCPUs (Intel Xeon)."]}}